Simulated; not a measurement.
{"formula": "Sr8RhSi2O14", "space_group": "C2", "property": "surface energy and band edges", "of": {"face": "(1 0 0)", "termination": "O, with O at 0.71 Å and Sr at 0.91 Å beneath it as cut"}, "method": {"name": "r²SCAN on a slab, with HSE06 for the band edges that are marked so", "program": "dft", "known_error": "Magnets with a gap are untested, and on ten faces of other crystals ionisation energies were on average 0.8 eV too low in r²SCAN and 0.4 eV off in HSE06, and up to 1.7 and 1.1 too low."}, "notes": ["The slab was started in the crystal's magnetic order, and no other was tried at the face.", "The band edges are the crystal's own, and leave out the face's states in the gap.", "The moments are sizes, for each element's outermost atoms, however deep those lie. Each is within a sphere whose radius is about 0.4 of its atom's shortest bond, so a change in that bond at the face changes the value by that alone.", "The cut breaks 19.5 Sr–O (2.48 to 2.88 Å) bonds per nm², for the two new faces together.", "The slab's atoms weren't shaken in DFT, so any distortion that orders the orbitals at the face may have been missed. In our tests with a U on six faces whose ions have a choice of orbitals, shaking lowered two surface energies, by 12 and 23%.", "The slab is bare and stoichiometric. A learned potential (PET-OMat) chose its cut and starting positions, from which r²SCAN relaxed it, with its middle held. A reconstruction may have been missed.", "The remaining notes are on the crystal's structure and ground state.", "r²SCAN can choose the wrong magnetic order, or give one to a crystal that really has none."], "caution": "The crystal's structure or ground state is in some doubt; see the notes after the results.", "values": {"surface_energy_J_per_m2": 1.03, "ionisation_energy_eV": 4.03, "electron_affinity_eV": 3.45, "ionisation_energy_hse06_eV": 5.02, "electron_affinity_hse06_eV": 2.97, "gap_at_face_eV": 0.43, "empty_surface_states_below_conduction_bottom_eV": 0.15, "tensile_surface_stress_averaged_over_directions_N_per_m": 0.4, "outer_atoms_move_out_from_slab_middle_A": {"O": {"least": -0.53, "greatest": -0.43}}, "moment_within_spheres_of_topmost_atoms_μB": {"Rh": 0.53}, "their_moment_within_spheres_in_the_crystal_μB": {"Rh": 0.53}}, "structure": {"cell": {"a": 18.877, "b": 5.698, "c": 7.205, "beta": 110.23}, "sites": [["Sr", "4c", 0.0236, 0, 0.7987], ["Sr", "4c", 0.0908, 0.4817, 0.4563], ["Sr", "4c", 0.1654, 0.4992, 0.9897], ["Sr", "4c", 0.1849, 0.9949, 0.2896], ["Rh", "2a", 0, 0.501, 0], ["Si", "4c", 0.1737, 0.9726, 0.7063], ["O", "4c", 0.0386, 0.5042, 0.7549], ["O", "4c", 0.0775, 0.2596, 0.1345], ["O", "4c", 0.0773, 0.7383, 0.1336], ["O", "4c", 0.0908, 0.0212, 0.5383], ["O", "4c", 0.1742, 0.0292, 0.9283], ["O", "4c", 0.1965, 0.697, 0.6997], ["O", "4c", 0.2364, 0.1366, 0.6587]], "relaxed_in": "r²SCAN", "starting_structure": "a guess, made by putting other elements into another crystal's structure, and relaxing or resizing it with learned potentials", "slab": {"atoms": 150, "thickness_A": 26.6, "surface_cell": {"a": 7.2, "b": 11.4, "gamma": 90.0}}}, "ground_state": {"method": "r²SCAN", "program": "dft", "energy_above_hull_meV_per_atom": 1, "magnetic_order": "antiferromagnetic"}, "notes_on_the_results": {"notes": ["The remaining notes are on the crystal's structure and ground state.", "Without a U, the gap in r²SCAN of a compound with moments on an open d shell can be several times too narrow.", "The ground state leaves out spin–orbit coupling, which is strong on Rh, and can change or remove the moments, and with them the order and any gap."]}, "run_times": {"this_property": ["The learned potential PET-OMat, first guess at the structure, which DFT may not use (50 atoms): 10 s on 4 vCPUs (AMD EPYC).", "The learned potential PET-OMat, screening and relaxations of candidate slabs, 9 runs: from 8 s (at most 96 atoms) to 34 min (at most 200 atoms, 13 faces) on 16 vCPUs, summing to 65 min.", "r²SCAN relaxation in a fixed cell, 6 runs (spin-polarised, cell with vacuum): from 5.5 min (150 atoms, 6 k-points, 6 steps) to 19 min (150 atoms, 8 k-points, 6 steps) on 16 vCPUs (Intel Xeon), summing to 71 min.", "r²SCAN single point, 21 runs (spin-polarised): from 86 s (50 atoms, 48 k-points) to 27 min (100 atoms, 48 k-points, cell with vacuum) on 16 vCPUs (Intel Xeon), summing to 2.6 h.", "r²SCAN single point, 3 runs (150 atoms, 30 k-points, spin-polarised, cell with vacuum): 13 to 23 min each on 32 vCPUs (Intel Xeon), summing to 52 min.", "r²SCAN single point with band energies, 5 runs (spin-polarised): from 29 s (50 atoms, 12 k-points, bands at 1 k-point) to 24 min (150 atoms, 9 k-points, bands at 14 k-points, cell with vacuum) on 16 vCPUs (Intel Xeon), summing to 65 min.", "HSE06 single point with band energies (50 atoms, 12 k-points, bands at 1 k-point, spin-polarised): 94 s on 32 vCPUs (Intel Xeon).", "HSE06 single point, 3 runs (100 atoms, spin-polarised, cell with vacuum): from 19 min (4 k-points) to 32 min (6 k-points) on 16 vCPUs (Intel Xeon), summing to 72 min.", "Together these used 143 vCPU-hours.", "These runs were for 5 cuts of its faces together."]}}